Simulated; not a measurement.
{"formula": "CaZnAsF", "space_group": "P4/nmm", "property": "effective masses", "method": {"name": "r²SCAN without spin–orbit coupling or phonons, as the bare bands' conductivity masses, averaged over each edge's carriers at 300 K", "program": "The DFT code and BoltzTraP2 26.3.1", "known_error": "In our tests against HSE06 with spin–orbit coupling, r²SCAN's mean masses were 8% off for the electrons of 12 semiconductors and 13% off for the holes of nine, which were mostly too light."}, "notes": ["A carrier's mass is the harmonic mean over directions.", "The distance to the next band is the least at one k-point, among the states within 0.1 eV of the edge.", "Spin–orbit coupling splits a degenerate valence top, and can make the holes' density-of-states mass lighter.", "Values are capped at 50 mₑ. A heavier mass is only rough, and the interpolation's noise can make it far too light.", "The remaining notes are on the crystal's structure and ground state.", "The gap in r²SCAN is typically 20 to 30% too narrow, by our tests."], "values": {"electron_mass_mₑ": 0.27, "electron_masses_by_direction_mₑ": {"in the ab plane": 0.19, "along c": 1.7}, "electron_density_of_states_mass_mₑ": 0.38, "effective_density_of_conduction_states_at_300_K_per_cm3": 5.8e+18, "conduction_bottom_at": "Γ", "distance_to_the_next_conduction_band_eV": 0.35, "hole_mass_mₑ": 0.46, "hole_masses_by_direction_mₑ": {"in the ab plane": 0.31, "along c": "over 50"}, "hole_density_of_states_mass_mₑ": 4.8, "effective_density_of_valence_states_at_300_K_per_cm3": 2.6e+20, "valence_top_at": "Γ", "distance_to_the_next_valence_band_eV": 0.0}, "structure": {"origin_choice": 2, "cell": {"a": 3.972, "c": 8.783}, "sites": [["Ca", "2c", 0.25, 0.25, 0.3562], ["Zn", "2a", 0.75, 0.25, 0], ["As", "2c", 0.25, 0.25, 0.8196], ["F", "2b", 0.75, 0.25, 0.5]], "relaxed_in": "r²SCAN", "starting_structure": "a calculated one from the Alexandria database"}, "ground_state": {"method": "r²SCAN", "program": "dft", "energy_above_hull_meV_per_atom": 29, "magnetic_order": "none"}, "notes_on_the_results": {"notes": ["Holes, whose edge lies at Γ: 0.31 mₑ in the ab plane and 80 along c, with a harmonic mean of 0.46. Their density-of-states mass, with all bands and valleys, is 4.77 mₑ. Two bands meet at the edge."]}, "run_times": {"this_property": ["r²SCAN single point with band energies, 3 runs (8 atoms, 64 k-points): from 8 s (bands at 1 k-point) to 16 s (bands at 132 k-points) on 4 vCPUs (AMD EPYC), summing to 34 s.", "r²SCAN single point with band energies, 4 runs (8 atoms, 64 k-points): from 6 s (bands at 251 k-points) to 12 s (bands at 320 k-points) on 16 vCPUs (AMD EPYC), summing to 34 s.", "BoltzTraP2, band interpolation and Boltzmann transport (8 atoms, 4 bands, 656 irreducible k-points): 21 s on 4 vCPUs (AMD EPYC).", "Together these used 13 vCPU-minutes."]}}